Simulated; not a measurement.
{"formula": "C16H12I2", "space_group": "R-3m", "property": "refractive index and optical absorption", "method": {"name": "r²SCAN+rVV10 by independent particles, moved to HSE06's gap, without excitons, local fields, phonons or spin–orbit coupling", "program": "dft", "known_error": "In our tests on three crystals of molecules or rare-gas atoms the refractive index was 6 to 9% too high, partly because their relaxed cells are denser than the measured ones."}, "notes": ["Local fields, which are strong in a molecule or a molecular ion, would lower the index most along its bonds, and can halve the birefringence. If p, d or f levels of I form a band edge, spin–orbit coupling mixes them, which can brighten a weak or forbidden transition, though not one that parity forbids, and can shrink the spread between polarisations.", "The onsets rest on HSE06's gap, which is too narrow in such crystals, and leave out excitons, which lower a real edge and so take back much of that error, or reverse it. In our two tests, that gap lay 0.3 and 0.4 eV above the measured edge of absorption.", "Coordinates of k are in the reciprocal axes of the conventional cell.", "The remaining notes are on the crystal's structure and ground state.", "In a crystal of molecules, the gap in r²SCAN+rVV10 was typically 35 to 45% narrower than by G₀W₀ in our tests."], "caution": "Some of these results are doubtful; see the notes after them.", "structure": {"cell": {"a": 8.641, "c": 15.485}, "sites": [["C", "6c", 0, 0, 0.0469], ["C", "6c", 0, 0, 0.2193], ["C", "18h", 0.0862, 0.9138, 0.1625], ["C", "18h", 0.0857, 0.9143, 0.8951], ["H", "18h", 0.1537, 0.8463, 0.9199], ["H", "18h", 0.1545, 0.8455, 0.1867], ["I", "6c", 0, 0, 0.3593]], "relaxed_in": "r²SCAN+rVV10", "starting_structure": "a measured one from the Crystallography Open Database"}, "values": {"refractive_index_at_long_wavelengths": 1.83, "electronic_permittivity": 3.35, "refractive_index_at_589_nm": 1.87, "refractive_index_at_589_nm_by_polarisation": {"across c": 1.76, "along c": 2.06}, "birefringence_at_long_wavelengths": 0.257, "birefringence_at_589_nm": 0.298, "abbe_number": 29, "onset_of_direct_absorption_at_1_per_μm_eV": 4.59, "onset_above_band_gap_eV": 0.43, "onset_of_direct_absorption_at_10_per_μm_eV": 4.69, "direct_absorption_at_589_nm_per_μm": 0, "efficiency_of_an_ideal_solar_cell_0.5_μm_thick_by_direct_absorption_percent": 0.0}, "ground_state": {"method": "r²SCAN+rVV10", "program": "dft", "energy_above_hull_meV_per_atom": 524, "magnetic_order": "none"}, "notes_on_the_results": {"notes": ["Every transition is moved up by 0.87 eV, which makes the least direct gap 4.21 eV, as in HSE06. The band gap in HSE06 is 4.16 eV, and without phonons nothing is absorbed between the two.", "The transition across r²SCAN+rVV10's least direct gap, at the zone-boundary point k = (0, 0, 1.5), is weak: its Kane energy 2|p|²/m is 0.14 eV, as a mean over polarisations (0.20 across c and 0.00 along c). That is summed over the 2 transitions within about 0.03 eV of the lowest. The first transition at that point whose mean Kane energy is 1 eV or more lies 0.44 eV higher.", "Direct absorption that is under 1 per μm, but can still matter in a thick piece, begins at the least direct gap of 4.21 eV.", "Some polarisation reaches 1 per μm at 4.58 eV, and at 4.70 eV all of them do, a spread of 0.12 eV. By axis, it is first reached at 4.70 eV across c and 4.58 eV along c.", "Up to 11 eV, the mean ε₂, smoothed by 0.1 eV, has 6 peaks, of which the lowest in energy and the most prominent are 3.1 at 4.9 eV, 3.0 at 5.9 eV, 2.9 at 7.1 eV and 3.5 at 8.8 eV.", "Spin–orbit coupling, which is left out, narrows the least direct gap by 0.11 eV, and may move the onsets by as much.", "The remaining notes are on the crystal's structure and ground state.", "Its volume ends 7% smaller than in the measured structure from which it began. The calculation leaves out thermal and zero-point expansion."]}, "run_times": {"this_property": ["HSE06 single point with band energies (30 atoms, 3×3×3 k-mesh, bands at 4 k-points): 19 s on 16 vCPUs (AMD EPYC).", "r²SCAN+rVV10 single point with independent-particle optics (30 atoms, 4×4×4 k-mesh, 133 bands, k·p interpolation between the k-points): 73 s on 4 vCPUs (AMD EPYC).", "r²SCAN+rVV10 single point with independent-particle optics (30 atoms, 4×4×4 k-mesh, 1 k-point for the optics, 44 empty bands): 27 s on 4 vCPUs (AMD EPYC).", "Together these used 12 vCPU-minutes."]}}